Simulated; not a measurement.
{"series": "Cu adatoms on Co(0001), under strain", "what_changes": "the biaxial strain", "about": "These values are gathered from the members' own records, and the series may have further members that aren't given here. A pair of members is compared in the methods that have both. The methods disagree on it if two put it in opposite orders, each by more than any stated margin, and it's otherwise too close to tell if one is within that margin. Signs are counted likewise. A percentage is null where the mean size is within the margin. Agreement between methods doesn't show that they're right.", "quantities": [{"quantity": "barrier for hopping, in the easiest direction, in eV", "methods_and_checks": [{"for": ["3% of biaxial compression", "1.5% of biaxial compression", "1.5% of biaxial tension", "3% of biaxial tension"], "about": "Plane-wave PAW in the DFT code. Sites and paths were searched on a learned potential that was corrected to each member's first method, and were converged in every semilocal one, while any hybrid's values are single points. A barrier for hopping is the highest saddle on the lowest route that was found from the adatom's lowest site to a copy of it, less that site's energy. On flat faces, mostly of metals, r²SCAN+rVV10's barriers have a median error of 26% against 87 measurements, which misses our mark of 20%. No strained, capped, alloyed or partly covered metal was among them."}, {"for": ["no strain"], "about": "Plane-wave PAW in the DFT code. Sites and paths were searched on a learned potential that was corrected to each member's first method, and were converged in every semilocal one, while any hybrid's values are single points. A barrier for hopping is the highest saddle on the lowest route that was found from the adatom's lowest site to a copy of it, less that site's energy. On flat faces, mostly of metals, r²SCAN+rVV10's barriers have a median error of 26% against 87 measurements, which misses our mark of 20%."}], "members": [{"member": "3% of biaxial compression", "RPBE": 0.048, "r²SCAN+rVV10": 0.046}, {"member": "1.5% of biaxial compression", "RPBE": 0.055, "r²SCAN+rVV10": 0.056}, {"member": "no strain", "RPBE": 0.06, "r²SCAN+rVV10": 0.064}, {"member": "1.5% of biaxial tension", "RPBE": 0.065, "r²SCAN+rVV10": 0.07}, {"member": "3% of biaxial tension", "RPBE": 0.069, "r²SCAN+rVV10": 0.074}], "agreement": {"margin": 0.02, "r²SCAN+rVV10 against RPBE": {"on_each_member's_sign": {"agree": 5, "disagree": 0}, "on_each_pair's_order": {"agree": 1, "disagree": 0, "too_close_to_tell": 9}, "mean_difference": 0.0026, "mean_absolute_difference_as_percent_of_the_mean_size": 5.7, "mean_absolute_difference_in_changes_between_members_as_percent_of_their_mean_size": null}}}, {"quantity": "adsorption energy, in eV", "methods_and_checks": ["Plane-wave PAW in the DFT code. Sites and paths were searched on a learned potential that was corrected to each member's first method, and were converged in every semilocal one, while any hybrid's values are single points. An adsorption energy is from the clean slab and the free atom, and is negative where the atom binds. Against 26 measured adsorption energies of metal atoms, nearly all on metals, r²SCAN+rVV10's median error is 26% (0.53 eV; always guessing the measured median gives 15%), and it binds too strongly in 21. That misses our mark of 10%."], "members": [{"member": "3% of biaxial compression", "RPBE": -2.491, "r²SCAN+rVV10": -3.351}, {"member": "1.5% of biaxial compression", "RPBE": -2.512, "r²SCAN+rVV10": -3.374}, {"member": "no strain", "RPBE": -2.517, "r²SCAN+rVV10": -3.377}, {"member": "1.5% of biaxial tension", "RPBE": -2.526, "r²SCAN+rVV10": -3.364}, {"member": "3% of biaxial tension", "RPBE": -2.539, "r²SCAN+rVV10": -3.339}], "agreement": {"margin": 0.02, "r²SCAN+rVV10 against RPBE": {"on_each_member's_sign": {"agree": 5, "disagree": 0}, "on_each_pair's_order": {"agree": 2, "disagree": 2, "too_close_to_tell": 6}, "mean_difference": -0.844, "mean_absolute_difference_as_percent_of_the_mean_size": 33.5, "mean_absolute_difference_in_changes_between_members_as_percent_of_their_mean_size": 132.7}}}]}